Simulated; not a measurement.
{"material": "P4/nmm BiOCl(001) on P6₃/mmc Co(10-10)", "what": "A dielectric film's permittivity, and the inverse capacitance of its ideal interface, calculated in r²SCAN+rVV10", "check_against_measurements": "The interface capacitance from this method failed its check against measurements, so it is only an ideal, abrupt interface's and shouldn't be taken for a real device's. On six measured capacitors it did worse than guessing, being about 60 m²/F too low for two of amorphous Al₂O₃, for which sapphire stood in, and from 7 too low to 9 too high for the others. The permittivities were far better than guessing, but also missed the bars that were set beforehand: the static one through a few crystals with soft modes, and the electronic one narrowly.", "cell": {"method": "Both lattices are from r²SCAN+rVV10 in VASP, and the electrode is strained to fit the film. This is the pair's smallest fit, whose faces needn't be those that would grow. The learned potential PET-MAD, with D3's dispersion, relaxed 32 placings and chose the endings and how the two lie. The potential has no spin, so it held the electrode rigid, with stand-ins for any Fe or Co. r²SCAN+rVV10 in our DFT code then relaxed the stack to 0.01 eV/Å, within any symmetry that it nearly had, and with the electrode's last 3 Å held where that potential left it. In DFT the electrode started as a ferromagnet. It wasn't searched for unstable modes, and nothing tests whether the two would react.", "film": {"bulk_lattice_lengths_A": [3.893, 3.893, 7.352], "atoms": 150, "thickness_between_outer_atoms_A": 34.7, "plane_at_the_interface_before_relaxing": "5 Cl"}, "electrode": {"bulk_lattice_lengths_A": [2.466, 2.466, 4.003], "atoms": 80, "thickness_between_outer_atoms_A": 9.5, "plane_at_the_interface_before_relaxing": "8 Co", "strain_in_the_plane": "−1.4% and −2.7%"}, "shortest_distance_across": "2.37 Å, from the electrode's Co to the film's Cl"}, "with_frozen_ions": {"method": "r²SCAN+rVV10, with electrons and then holes drawn in by a charged sheet over the film. The ions are frozen.", "program": "our DFT code", "no_value": "The gate changed the filling of the film's own levels by more than our limit, which is 2% of the added carriers, with both electrons and holes. That says nothing of a real stack's leakage, since this functional's gaps are too narrow and the levels may belong to the film's cut faces."}, "bulk_crystal": {"method": "The dielectric response of the film's bulk crystal in r²SCAN+rVV10, along the film's normal, at 0 K and in a fixed cell", "program": "our DFT code", "known_error": "Against measurements, the electronic value was 5% too high on average (41 crystals). The static one was a median of 5% off (43), but up to 60% too high where a mode is soft, and over three times too high in rutile.", "pressure_at_this_lattice_GPa": -0.1, "static_permittivity": 11.8, "electronic_permittivity": 4.77}, "structure": {"about": "As relaxed above. The first 150 atoms are the film's.", "cell_in_the_plane_A": [[3.893, 0.0], [0.0, 19.465]], "symbols": "Cl Bi O O Bi Cl Cl Bi O O Bi Cl Cl Bi O O Bi Cl Cl Bi O O Bi Cl Cl Bi O O Bi Cl Cl Bi O O Bi Cl Cl Bi O O Bi Cl Cl Bi O O Bi Cl Cl Bi O O Bi Cl Cl Bi O O Bi Cl Cl Bi O O Bi Cl Cl Bi O O Bi Cl Cl Bi O O Bi Cl Cl Bi O O Bi Cl Cl Bi O O Bi Cl Cl Bi O O Bi Cl Cl Bi O O Bi Cl Cl Bi O O Bi Cl Cl Bi O O Bi Cl Cl Bi O O Bi Cl Cl Bi O O Bi Cl Cl Bi O O Bi Cl Cl Bi O O Bi Cl Cl Bi O O Bi Cl Cl Bi O O Bi Cl Co Co Co Co Co Co Co Co Co Co Co Co Co Co Co Co Co Co Co Co Co Co Co Co Co Co Co Co Co Co Co Co Co Co Co Co Co Co Co Co Co Co Co Co Co Co Co Co Co Co Co Co Co Co Co Co Co Co Co Co Co Co Co Co Co Co Co Co Co Co Co Co Co Co Co Co Co Co Co Co", "positions_A": "1.95 0.01 52.41; 3.90 1.95 51.04; 3.90 0.01 49.79; 1.95 1.95 49.79; 1.95 0.01 48.54; 0.00 1.95 47.21; 1.95 0.01 45.01; 0.00 1.95 43.68; 0.00 0.01 42.43; 1.95 1.95 42.43; 1.95 0.01 41.18; 0.00 1.95 39.84; 1.95 0.01 37.64; 0.00 1.95 36.32; 0.00 0.01 35.07; 1.95 1.95 35.07; 1.95 0.01 33.82; 0.00 1.95 32.48; 1.95 0.01 30.28; 0.00 1.95 28.97; 0.00 0.01 27.71; 1.95 1.95 27.71; 1.95 0.01 26.47; 0.00 1.95 25.10; 1.95 0.01 22.91; 3.90 1.95 21.62; 0.00 19.46 20.33; 1.95 1.94 20.34; 1.95 0.00 19.12; 0.00 1.94 17.77; 1.95 3.90 52.41; 3.90 5.84 51.04; 3.90 3.90 49.79; 1.95 5.84 49.79; 1.95 3.90 48.54; 0.00 5.84 47.21; 1.95 3.90 45.01; 0.00 5.84 43.68; 0.00 3.90 42.43; 1.95 5.84 42.43; 1.95 3.90 41.18; 0.00 5.84 39.84; 1.95 3.90 37.64; 0.00 5.84 36.32; 0.00 3.90 35.07; 1.95 5.84 35.07; 1.95 3.90 33.82; 0.00 5.84 32.48; 1.95 3.90 30.28; 0.00 5.84 28.97; 0.00 3.90 27.71; 1.95 5.84 27.71; 1.95 3.90 26.47; 0.00 5.84 25.10; 1.95 3.90 22.90; 3.90 5.85 21.62; 0.00 3.90 20.35; 1.95 5.86 20.34; 1.95 3.90 19.12; 0.00 5.86 17.77; 1.95 7.79 52.41; 3.90 9.74 51.04; 3.90 7.79 49.79; 1.95 9.74 49.79; 1.95 7.79 48.54; 0.00 9.74 47.21; 1.95 7.79 45.01; 0.00 9.74 43.68; 0.00 7.79 42.43; 1.95 9.74 42.43; 1.95 7.79 41.18; 0.00 9.74 39.84; 1.95 7.79 37.64; 0.00 9.74 36.32; 0.00 7.79 35.07; 1.95 9.74 35.07; 1.95 7.79 33.82; 0.00 9.74 32.48; 1.95 7.79 30.28; 0.00 9.74 28.97; 0.00 7.79 27.71; 1.95 9.74 27.71; 1.95 7.79 26.47; 0.00 9.74 25.11; 1.95 7.79 22.91; 3.90 9.74 21.62; 3.90 7.80 20.33; 1.95 9.74 20.35; 1.95 7.79 19.12; 0.00 9.78 17.66; 1.95 11.68 52.41; 3.90 13.63 51.04; 3.90 11.68 49.79; 1.95 13.63 49.79; 1.95 11.68 48.54; 0.00 13.63 47.21; 1.95 11.68 45.01; 0.00 13.63 43.68; 0.00 11.68 42.43; 1.95 13.63 42.43; 1.95 11.68 41.18; 0.00 13.63 39.84; 1.95 11.68 37.64; 0.00 13.63 36.32; 0.00 11.68 35.07; 1.95 13.63 35.07; 1.95 11.68 33.82; 0.00 13.63 32.48; 1.95 11.68 30.28; 0.00 13.63 28.97; 0.00 11.68 27.71; 1.95 13.63 27.71; 1.95 11.68 26.47; 0.00 13.63 25.11; 1.95 11.68 22.92; 3.90 13.63 21.64; 0.00 11.68 20.36; 1.95 13.63 20.37; 1.95 11.70 19.14; 0.00 13.63 17.81; 1.95 15.58 52.41; 3.90 17.52 51.04; 3.90 15.58 49.79; 1.95 17.52 49.79; 1.95 15.58 48.54; 0.00 17.52 47.21; 1.95 15.58 45.01; 0.00 17.52 43.68; 0.00 15.58 42.43; 1.95 17.52 42.43; 1.95 15.58 41.18; 0.00 17.52 39.84; 1.95 15.58 37.64; 0.00 17.52 36.32; 0.00 15.58 35.07; 1.95 17.52 35.07; 1.95 15.58 33.82; 0.00 17.52 32.48; 1.95 15.58 30.28; 0.00 17.52 28.97; 0.00 15.58 27.71; 1.95 17.52 27.71; 1.95 15.58 26.47; 0.00 17.52 25.11; 1.95 15.58 22.92; 3.90 17.52 21.62; 0.00 15.58 20.36; 1.95 17.52 20.35; 1.95 15.56 19.14; 0.00 17.48 17.66; 1.95 9.98 6.00; 0.00 8.76 6.73; 1.95 8.76 8.18; 0.00 7.55 8.91; 1.95 9.98 10.35; 0.00 8.77 11.10; 1.95 8.77 12.51; 0.00 7.55 13.26; 1.95 9.98 14.68; 0.00 8.74 15.46; 1.95 12.41 6.00; 0.00 11.20 6.73; 1.95 11.20 8.18; 0.00 9.98 8.91; 1.95 12.41 10.36; 0.00 11.20 11.11; 1.95 11.20 12.51; 0.00 9.98 13.32; 1.95 12.40 14.68; 0.00 11.19 15.42; 1.95 14.85 6.00; 0.00 13.63 6.73; 1.95 13.63 8.18; 0.00 12.41 8.91; 1.95 14.85 10.36; 0.00 13.63 11.10; 1.95 13.63 12.52; 0.00 12.42 13.28; 1.95 14.86 14.68; 0.00 13.63 15.43; 1.95 17.28 6.00; 0.00 16.06 6.73; 1.95 16.06 8.18; 0.00 14.85 8.91; 1.95 17.28 10.35; 0.00 16.06 11.11; 1.95 16.06 12.51; 0.00 14.84 13.28; 1.95 17.29 14.68; 0.00 16.07 15.42; 1.95 0.25 6.00; 0.00 18.50 6.73; 1.95 18.50 8.18; 0.00 17.28 8.91; 1.95 0.25 10.35; 0.00 18.49 11.10; 1.95 18.49 12.51; 0.00 17.28 13.32; 1.95 0.25 14.68; 0.00 18.52 15.46; 1.95 2.68 6.00; 0.00 1.47 6.73; 1.95 1.47 8.18; 0.00 0.25 8.91; 1.95 2.68 10.35; 0.00 1.46 11.09; 1.95 1.46 12.51; 0.00 0.25 13.26; 1.95 2.68 14.67; 0.00 1.46 15.44; 1.95 5.11 6.00; 0.00 3.90 6.73; 1.95 3.90 8.18; 0.00 2.68 8.91; 1.95 5.11 10.35; 0.00 3.90 11.10; 1.95 3.90 12.52; 0.00 2.67 13.28; 1.95 5.11 14.67; 0.00 3.90 15.32; 1.95 7.55 6.00; 0.00 6.33 6.73; 1.95 6.33 8.18; 0.00 5.11 8.91; 1.95 7.55 10.35; 0.00 6.33 11.09; 1.95 6.34 12.51; 0.00 5.13 13.28; 1.95 7.55 14.68; 0.00 6.34 15.44"}, "run_times": ["structure search with the learned potential PET-MAD and D3 (230 atoms): 600 s on 16 vCPUs (AMD EPYC).", "r²SCAN+rVV10 relaxation of the stack in our DFT code, with no result: 523 s on 32 vCPUs (AMD EPYC).", "r²SCAN+rVV10 relaxation of the stack in our DFT code (230 atoms): 668 s on 60 vCPUs (AMD EPYC).", "r²SCAN+rVV10 gating of the stack with frozen ions in our DFT code, 2 runs (230 atoms): 2,279 to 2,761 s each on 60 vCPUs (Intel Xeon).", "r²SCAN+rVV10 dielectric response of the bulk crystal in our DFT code (6 atoms): 39 s on 16 vCPUs (AMD EPYC)."]}